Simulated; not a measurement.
{"formula": "NbO(PO4)", "space_group": "P4/n", "property": "Seebeck coefficient against doping and temperature", "of": {"carriers": "electrons"}, "method": {"name": "Boltzmann equation at a constant relaxation time, on r²SCAN's bands with spin–orbit coupling", "program": "The DFT code and BoltzTraP2 26.3.1"}, "notes": ["BoltzTraP2 interpolated the bands from 210 k-points that symmetry leaves distinct, and misses further points near the edges by about 2 meV.", "Each mass is that of one parabolic band with as many electrons and the same conductivity or Seebeck coefficient.", "The values without an axis are for grains of all orientations side by side.", "While one sign of carrier conducts, the coefficient depends on how the relaxation time changes with energy, and not on its length. The second set of values has scattering in proportion to the density of states, which in doped crystals missed measurements by more, nearly always falling short, and sometimes had the wrong sign.", "Doping only moves the Fermi level in the static crystal's bands, which is crude at 10²¹ per cm³. Phonon drag and polarons are left out, and whether the crystal can be so doped or so heated isn't calculated.", "The remaining notes are on the crystal's structure and ground state.", "In a wide-gap oxide of Ti, V, Nb, Ta, Mo or W, the gap in r²SCAN is typically 0 to 15% below the measured edge of absorption, by our tests."], "caution": "Some of these results are doubtful; see the notes after them.", "structure": {"origin_choice": 2, "cell": {"a": 6.419, "c": 4.103}, "sites": [["Nb", "2c", 0.25, 0.25, 0.2813], ["P", "2a", 0.25, 0.75, 0], ["O", "2c", 0.25, 0.25, 0.7098], ["O", "8g", 0.0561, 0.7302, 0.786]], "relaxed_in": "r²SCAN", "starting_structure": "a measured one from the Crystallography Open Database"}, "values": {"net_doping_per_cm3": [1e+18, 1e+19, 1e+20, 1e+21], "seebeck_coefficient_microvolt_per_K": {"300 K": [-701, -503, -308, -139], "600 K": [-804, -606, -409, -219], "900 K": [-851, -653, -455, -259]}, "seebeck_coefficient_with_scattering_by_density_of_states_microvolt_per_K": {"300 K": [-630, -432, -238, -69], "600 K": [-743, -545, -348, -167], "900 K": [-821, -623, -426, -239]}, "seebeck_coefficient_by_axis_microvolt_per_K": {"a": {"300 K": [-705, -507, -312, -143], "600 K": [-809, -611, -413, -224], "900 K": [-853, -654, -456, -260]}, "c": {"300 K": [-674, -476, -280, -103], "600 K": [-757, -559, -361, -169], "900 K": [-826, -630, -433, -243]}}, "conductivity_over_relaxation_time_1e18_per_ohm_m_s": {"300 K": [0.01, 0.1, 0.99, 8.7], "600 K": [0.0071, 0.071, 0.7, 6.4], "900 K": [0.0056, 0.056, 0.55, 5.2]}, "conductivity_over_relaxation_time_by_axis_1e18_per_ohm_m_s": {"a": {"300 K": [0.013, 0.13, 1.3, 12], "600 K": [0.0096, 0.096, 0.95, 8.9], "900 K": [0.0077, 0.077, 0.77, 7.3]}, "c": {"300 K": [0.0038, 0.038, 0.37, 2.8], "600 K": [0.002, 0.02, 0.19, 1.6], "900 K": [0.0013, 0.013, 0.13, 1.1]}}, "fermi_level_above_the_conduction_band_bottom_eV": {"300 K": [-0.15, -0.08, -0.02, 0.06], "600 K": [-0.36, -0.24, -0.12, 0.01], "900 K": [-0.6, -0.42, -0.24, -0.06]}, "conductivity_mass_in_electron_masses": {"300 K": [2.8, 2.8, 2.9, 3.2], "600 K": [4.0, 4.0, 4.0, 4.4], "900 K": [5.1, 5.1, 5.1, 5.4]}, "seebeck_mass_in_electron_masses": {"300 K": [5.0, 5.0, 5.0, 5.5], "600 K": [5.5, 5.6, 5.6, 5.7], "900 K": [5.3, 5.3, 5.3, 5.3]}, "highest_power_factor_over_relaxation_time_1e10_W_per_m_K2_s": {"300 K": 17, "600 K": 31, "900 K": 35}, "doping_at_that_power_factor_per_cm3": {"300 K": 1e+21, "600 K": 1e+21, "900 K": 1e+21}, "seebeck_coefficient_at_that_power_factor_microvolt_per_K": {"300 K": -139, "600 K": -219, "900 K": -259}, "gap_of_these_bands_eV": 3.82}, "ground_state": {"method": "r²SCAN", "program": "dft", "energy_above_hull_meV_per_atom": 0, "magnetic_order": "none"}, "notes_on_the_results": {"notes": ["The bands have a gap of 3.82 eV, against a gap of 3.82 eV without spin–orbit coupling.", "Within 0.3 eV of their bottom, the conduction bands have minima at M (one valley, shared by 2 bands). Valleys with a barrier of under 15 meV between them count as one.", "The highest power factor is sought among the dopings of 10¹⁷ to 10²¹ per cm³ that give the coefficient the carriers' own sign, and leave the Fermi level within 0.5 eV of the gap. At 300, 600 and 900 K it is still rising at one of those limits."], "on_the_method": {"known_error": "In our only tests with gaps over 1 eV in r²SCAN, on three oxides and TiCoSb, whose gaps reach 2.2 eV, it fell short of all 14 measured coefficients, typically by a third."}}, "run_times": {"this_property": ["r²SCAN+SOC single point with band energies, 2 runs (14 atoms, 54 k-points): 11 s (bands at 39 k-points) and 31 s (bands at 211 k-points) on 16 vCPUs (AMD EPYC).", "BoltzTraP2, band interpolation and Boltzmann transport (14 atoms, 16 bands, 210 irreducible k-points): 6 s on 4 vCPUs (AMD EPYC).", "BoltzTraP2, band interpolation and search for valleys (14 atoms, 16 bands, 210 irreducible k-points): 3 s on 4 vCPUs (AMD EPYC).", "Together these used 12 vCPU-minutes."]}}